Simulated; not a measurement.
{"what": "The passage of one Sn atom through monolayer h-BN with a single B vacancy whose 3 rim atoms are replaced by O.", "series": ["Metals through monolayer h-BN with a single B vacancy whose 3 rim atoms are replaced by O (the metal changes)", "Sn through openings in monolayer h-BN (the opening changes)"], "method": "Plane-wave PAW DFT in our DFT code, with a smooth cutoff about 540 eV, Gaussian smearing of 0.01 eV, a dipole correction and a search for lower electronic states at each minimum and top. Structures, and every value that names no other method, are from r²SCAN+rVV10 on Γ alone, at its own lattice constant. The values of HSE06+rVV10, rev-vdW-DF2, RPBE are single points at those structures, and not their own minima or saddles. HSE06's rVV10 has our DFT code's own fitted damping. RPBE has no dispersion. The periodic cell is neutral, with one guest, and the sheet free-standing, with no substrate, metal film or field. Energies are static, with no zero-point or thermal terms, and with collinear spin and no spin–orbit coupling.", "search": "The learned potential PET-MAD-S 1.6 proposed the structures: it dropped the atom on up to ten spots of each face (or of one, where they're alike) and put it at 16 random places in the sheet, all within 2.3 Å of the defect's middle, and relaxed 10 ways through, of which 2 had their minima relaxed in DFT. The minima and tops given here were then relaxed in r²SCAN+rVV10, with every atom free and the cell fixed, the tops by a climbing elastic band. The atom was also dropped into the widest channel in r²SCAN+rVV10 itself. The path is the lowest over all those hops, which may be joined through copies by symmetry. Hops that looked far lower than the highest weren't climbed. No path was tried on which the atom stays behind in place of one of the sheet's, so a lower route may exist.", "lab_check": "The barriers are unchecked, as we found no measured one for a metal's passage through a known opening. Against related measurements, mostly on supported sheets or bulk crystals, r²SCAN+rVV10 missed two of our marks. Taking a top under the free atom's energy plus 0.3 eV as passable, it gave 4 of 5 reported outcomes (3 of them inferred with DFT's help), but not the only one that was blocked, Au at bilayer silica. For K on graphene it gave a binding 46% (0.46 eV) stronger, and a height just over 7% lower, than those on graphite, against marks of 25% and 7%. It met our marks on 6 bond lengths in graphene's holes (1.2% off on average; 4 are EXAFS fits of N-doped carbon powders) and on adatoms' sites and magnetism (5 of 6 right, but not Co's site).", "known_errors": "The search can miss a lower path or minimum. A second one, with other random starts and twice the effort, moved 5 of 58 random cases' barriers by over 0.1 eV: one down by 0.4 eV (53%), and four up by 8 to 14%. Another learned potential led DFT to a barrier over 0.1 eV lower in 2 of 27 (by 4 to 5%), and to such a deeper minimum in 1 of 28 (by 7% of its binding). Cells about twice as large moved 10 barriers by 0.05 eV on average (1.5% of their mean, but 45% of the smallest), and their binding energies by up to 7%, though the cases that depend most on the k-mesh weren't among them. In 4 cases VASP, on the same structures, differed by up to 0.02 eV in the barrier (at most 8%) and up to 0.13 eV in the binding energy (29% of that one).", "definitions": "A minimum counts if the guest has pulled none of the sheet's atoms from its place and lies within 3.1 Å of the defect's axis, or else only where no other was found. A landing is the lowest such one that an atom dropped from that side relaxed into, which can lie within the sheet, or at which the proposed paths stopped at over 0.5 Å from the middle on that side, if the way from there has the same top. A barrier is the path's top over that landing, so it leaves out the energy to get away again afterwards. The binding energy is the free atom's and the empty sheet's, less that of the deepest minimum that counts, which needn't lie on the path. A height is over the sheet's middle plane, as that lies about the atom. The solid metal is β-Sn.", "empty_sheet": {"cell": "O3B35N33", "unstrained_lattice_constant_A": 2.499, "faces_are_alike": true, "widest_straight_channel_radius_to_the_nuclei_A": 1.54, "buckling_A": 0.01, "cell_moment_muB": {"r²SCAN+rVV10": 0.0, "HSE06+rVV10": 0.0, "rev-vdW-DF2": 0.0, "RPBE": 0.0}, "highest_filled_and_lowest_empty_level_from_the_upper_vacuum_eV": {"r²SCAN+rVV10": [-6.14, -0.83], "HSE06+rVV10": [-6.69, -1.02]}, "about": "This is the lowest form that was found from starts near the plain cut. One whose atoms have hopped to other sites could be lower.", "largest_move_as_the_opening_relaxed_A": 0.1}, "free_atom_moment_muB": {"r²SCAN+rVV10": 2.0, "HSE06+rVV10": 2.0, "rev-vdW-DF2": 2.0, "RPBE": 2.0}, "outcome": "In r²SCAN+rVV10 the cell's moment is 2 μB at the upper landing and 0 at the top, so the barrier assumes that the spin changes freely on the way.", "energies": {"barrier_from_above_eV": {"r²SCAN+rVV10": 4.83, "HSE06+rVV10": 4.94, "rev-vdW-DF2": 4.61, "RPBE": 4.53}, "binding_energy_eV": {"r²SCAN+rVV10": 0.61, "HSE06+rVV10": 0.57, "rev-vdW-DF2": 0.55, "RPBE": 0.03}, "top_over_the_free_atom_eV": {"r²SCAN+rVV10": 4.22, "HSE06+rVV10": 4.38, "rev-vdW-DF2": 4.06, "RPBE": 4.51}, "deepest_minimum_over_the_solid_metal_eV": {"r²SCAN+rVV10": 2.78}, "top_over_the_solid_metal_eV": {"r²SCAN+rVV10": 7.61}, "deepest_minimum_over_an_adatom_on_the_perfect_sheet_eV": {"r²SCAN+rVV10": -0.06, "HSE06+rVV10": -0.03, "rev-vdW-DF2": -0.03, "RPBE": 0.02}, "top_over_an_adatom_on_the_perfect_sheet_eV": {"r²SCAN+rVV10": 4.77, "HSE06+rVV10": 4.91, "rev-vdW-DF2": 4.58, "RPBE": 4.55}}, "agreement": {"barrier_from_above": "The 4 functionals span 0.41 eV (8% of r²SCAN+rVV10's value), and agree on the sign.", "binding_energy": "The 4 functionals span 0.58 eV (95% of r²SCAN+rVV10's value), and agree on the sign.", "top_over_the_free_atom": "The 4 functionals span 0.45 eV (11% of r²SCAN+rVV10's value), and agree on the sign."}, "rates": {"about": "log₁₀ of the passages a second of an atom at the upper landing, by Arrhenius's law with an assumed, and not calculated, attempt frequency of 10¹³ per second. It leaves out getting away on the far side, and the atom's leaving by easier ways.", "at_100_C": {"r²SCAN+rVV10": -52.2, "HSE06+rVV10": -53.7, "rev-vdW-DF2": -49.3, "RPBE": -48.2, "spread_in_decades": 5.5}, "at_400_C": {"r²SCAN+rVV10": -23.2, "HSE06+rVV10": -24.0, "rev-vdW-DF2": -21.5, "RPBE": -20.9, "spread_in_decades": 3.1}}, "landing_from_above": {"height_A": 2.55, "nearest_neighbours_A": {"O": [2.95, 2.96, 2.97]}, "guest_hirshfeld_moment_muB": 1.69, "guest_bader_charge_e": 0.06, "largest_move_of_a_sheet_atom_A": 0.06, "cell_moment_muB": {"r²SCAN+rVV10": 2.0, "HSE06+rVV10": 2.0, "rev-vdW-DF2": 2.0, "RPBE": 2.0}, "highest_filled_and_lowest_empty_level_from_the_upper_vacuum_eV": {"r²SCAN+rVV10": [-3.83, -2.47], "HSE06+rVV10": [-4.07, -2.24]}}, "top_of_the_path": {"height_A": -0.79, "nearest_neighbours_A": {"N": [2.03], "B": [2.11, 2.33]}, "guest_hirshfeld_moment_muB": 0.0, "guest_bader_charge_e": 0.88, "sheet_bonds_opened": ["B–O from 1.37 to 4.12 Å", "B–N from 1.45 to 2.91 Å"], "largest_move_of_a_sheet_atom_A": 3.37, "cell_moment_muB": {"r²SCAN+rVV10": 0.0, "HSE06+rVV10": 0.0, "rev-vdW-DF2": 0.0, "RPBE": 0.0}, "highest_filled_and_lowest_empty_level_from_the_upper_vacuum_eV": {"r²SCAN+rVV10": [-4.41, -2.56], "HSE06+rVV10": [-4.77, -2.35]}, "energy_of_bending_the_sheet_alone_eV": 9.53}, "path": {"about": "From above to below, in r²SCAN+rVV10. Energies count from the landing from above, and the images' include the smearing's entropy.", "steps": [{"minimum_eV": 0.0, "height_A": 2.55, "nearest_neighbours_A": {"O": [2.95, 2.96, 2.97]}}, {"hop": "not climbed, as it looked far lower than the highest"}, {"minimum_eV": 1.32, "height_A": 1.63, "nearest_neighbours_A": {"O": [2.03], "B": [2.37]}}, {"hop": "climbed", "top_eV": 3.5, "images_height_A": [1.63, 1.63, 1.41, 1.09, 1.02], "images_eV": [1.32, 1.43, 2.27, 3.5, 3.5], "images_cell_moment_muB": [0, 0, 0, 0, 0]}, {"minimum_eV": 3.5, "height_A": 1.02, "nearest_neighbours_A": {"N": [2.43], "B": [2.45, 2.64], "O": [2.45, 2.49]}}, {"hop": "climbed", "top_eV": 4.83, "images_height_A": [1.02, 0.74, 0.66, 0.27, -0.79, -1.84, -1.84, -2.33, -2.55], "images_eV": [3.5, 3.54, 3.56, 3.92, 4.83, 3.0, 2.4, 0.33, 0.0], "images_cell_moment_muB": [0.0, 0.0, 0.0, 0.0, 0.0, 0.0, 0.0, 2.0, 2.0]}, {"minimum_eV": 0.0, "height_A": -2.55, "nearest_neighbours_A": {"O": [2.95, 2.96, 2.97]}}], "crosses_this_far_from_the_axis_A": 1.3, "higher_paths_tops_eV": [5.44]}, "structures": {"about": "Cartesian positions in Å, from r²SCAN+rVV10, of the guest and of 24 of the sheet's atoms about its way.", "cell": [[14.996, 0.0, 0.0], [-7.498, 12.987, 0.0], [0.0, 0.0, 14.0]], "empty": ["O 1.34 -0.77 0.00", "B -1.22 2.17 0.00", "O 0.00 1.54 0.00", "N -1.25 3.62 0.00", "B 1.27 -2.14 0.00", "N 2.51 -2.89 0.00", "B 2.49 -0.03 0.00", "N 3.76 -0.73 0.00", "B 1.22 2.17 0.00", "N 2.46 1.42 0.00", "B 3.76 -2.17 0.00", "B -5.00 0.00 0.00", "N -3.76 -0.73 0.00", "B -2.50 -4.33 0.00", "N -1.25 -5.04 0.00", "B -3.76 -2.17 0.00", "N -2.51 -2.89 0.00", "B -2.49 -0.03 0.00", "O -1.34 -0.77 0.00", "B -3.72 2.15 0.00", "N -2.46 1.42 0.00", "B 0.00 -4.30 0.00", "B -1.27 -2.14 0.00", "N 0.00 -2.84 0.00"], "landing_from_above": ["Sn 0.00 -0.02 2.58", "O 1.33 -0.77 0.05", "B -1.22 2.18 0.03", "O 0.00 1.54 0.05", "N -1.25 3.62 0.00", "B 1.27 -2.15 0.02", "N 2.51 -2.89 0.00", "B 2.50 -0.03 0.03", "N 3.76 -0.73 0.00", "B 1.22 2.18 0.03", "N 2.46 1.42 0.01", "B 3.76 -2.17 0.00", "B -5.00 0.00 0.00", "N -3.76 -0.73 0.00", "B -2.50 -4.33 0.00", "N -1.25 -5.04 0.00", "B -3.76 -2.17 0.00", "N -2.51 -2.89 0.00", "B -2.50 -0.03 0.03", "O -1.33 -0.77 0.05", "B -3.73 2.15 0.00", "N -2.46 1.42 0.01", "B 0.00 -4.30 0.00", "B -1.27 -2.15 0.03", "N 0.00 -2.84 0.01"], "top_of_the_path": ["Sn -0.99 -1.23 -0.36", "O 1.37 -0.80 -0.56", "B -1.24 2.22 -0.01", "O -0.03 1.55 -0.11", "N -1.25 3.65 0.01", "B 1.42 -2.21 -0.58", "N 2.62 -2.90 -0.43", "B 2.51 -0.01 -0.35", "N 3.77 -0.70 -0.26", "B 1.20 2.19 -0.15", "N 2.44 1.43 -0.23", "B 3.82 -2.15 -0.27", "B -5.03 0.05 0.18", "N -3.79 -0.68 0.22", "B -2.49 -4.29 0.11", "N -1.24 -4.96 -0.14", "B -3.79 -2.13 0.29", "N -2.55 -2.86 0.42", "B -2.60 0.09 0.03", "O -1.32 -2.80 2.68", "B -3.76 2.22 0.10", "N -2.49 1.50 0.07", "B 0.03 -4.26 -0.36", "B -1.63 -2.37 1.56", "N 0.18 -2.86 -0.66"]}, "run_times": ["relaxation with r²SCAN+rVV10 in our DFT code (2 atoms): 4 s on 8 vCPUs (AMD EPYC).", "starting structures, relaxed by the learned potential PET-MAD-S 1.6 (71 atoms): 59 s on 4 vCPUs (AMD EPYC).", "r²SCAN+rVV10 relaxations in our DFT code, with searches for lower electronic states, 11 runs (71 to 72 atoms): 30 to 112 s each on 16 vCPUs (AMD EPYC).", "a search for resting places and paths, by the learned potential PET-MAD-S 1.6 (72 atoms): 1,289 s on 8 vCPUs (AMD EPYC).", "r²SCAN+rVV10 climbing elastic band in our DFT code, with a search for lower electronic states at its top, 3 runs (72 atoms): 127 to 1,377 s each on 16 vCPUs (AMD EPYC).", "single points in our DFT code, with searches for lower electronic states, by r²SCAN+rVV10, rev-vdW-DF2, RPBE, 4 runs (1 to 72 atoms): 58 to 248 s each on 16 vCPUs (AMD EPYC, Intel Xeon).", "HSE06+rVV10 single point in our DFT code, started from r²SCAN+rVV10's, with searches for lower electronic states, 4 runs (1 to 72 atoms): 18 to 38 s each on one H200.", "single points in our DFT code, with searches for lower electronic states, by r²SCAN+rVV10 (71 atoms): 55 s on 16 vCPUs (AMD EPYC).", "r²SCAN+rVV10 relaxation of the solid metal in our DFT code (2 atoms): 47 s on 8 vCPUs (AMD EPYC)."]}